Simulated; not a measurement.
{"series": "Crystals in Pm-3m with 1 C, 3 Sc and 1 X in the primitive cell: Hall coefficients", "what_changes": "the element X, and at times its site or the structure's type", "about": "These values are gathered from the members' own records, and the series may have further members that aren't given here. A pair of members is compared in the methods that have both. The methods disagree on it if two put it in opposite orders, each by more than any stated margin, and it's otherwise too close to tell if one is within that margin. Signs are counted likewise. A percentage is null where the mean size is within the margin. Agreement between methods doesn't show that they're right.", "quantities": [{"quantity": "the mean weak-field Hall coefficient at 295 K, for equal mean free paths, in 1e-10 m³/C", "methods_and_checks": ["Plane-wave PAW DFT, on perfect crystals at zero pressure, some of which may really be disordered, or stable only at another pressure or temperature. The main method is r²SCAN. Every method takes the main one's 0 K lattice. The transport is semiclassical, and the scattering isn't calculated: all states are assumed to have equal paths. The mean is a third of the Hall tensor's trace, and is negative for electrons. Our Hall coefficients missed their lab check, which was fixed beforehand for equal paths. In 15 nonmagnetic compounds at room temperature, two of them silicides and none an aluminide, the main method's differed from the measured ones by a median 59%, with one sign wrong, and 5 of 14 elements' signs were wrong too. For equal times the compounds' differed by 57%, with no sign wrong. With the phonons' own scattering they differed by 39%, with no sign wrong, in the 14 that gave a value. Most of the measurements are of films or were read off figures, and three doubtful ones were left out. Other studies of three of our worst misses, which we looked for only afterwards, differ from those used by up to tenfold and lie nearer to ours, so these figures may overstate our errors up to twofold."], "members": [{"member": "Sc3AlC (Pm-3m)", "note": "In r²SCAN, PBEsol and HSE06 its Fermi surface is small, so a slight shift of its bands or slight doping could change these values greatly.", "r²SCAN": -100.0, "PBEsol": -92.2, "LAK": -94.7, "HSE06": -110.0}, {"member": "Sc3GaC (Pm-3m)", "note": "In r²SCAN, PBEsol, LAK, HSE06 and r²SCAN with spin–orbit coupling its Fermi surface is small, so a slight shift of its bands or slight doping could change these values greatly.", "r²SCAN": -156.0, "PBEsol": -122.0, "LAK": -130.0, "HSE06": -175.0, "r²SCAN with spin–orbit coupling": -157.0}, {"member": "Sc3InC (Pm-3m)", "note": "In r²SCAN, PBEsol, LAK, HSE06 and r²SCAN with spin–orbit coupling its Fermi surface is small, so a slight shift of its bands or slight doping could change these values greatly.", "r²SCAN": -147.0, "PBEsol": -133.0, "LAK": -124.0, "HSE06": -164.0, "r²SCAN with spin–orbit coupling": -157.0}, {"member": "Sc3SnC (Pm-3m)", "note": "In HSE06 the program warned of a possible lower state, with a gap or unpaired spins, though true metals can get that warning too. None was searched for.", "r²SCAN": -3.87, "PBEsol": -4.18, "LAK": -3.8, "HSE06": -3.78, "r²SCAN with spin–orbit coupling": -3.87}, {"member": "Sc3TlC (Pm-3m)", "note": "In r²SCAN, PBEsol, LAK, HSE06 and r²SCAN with spin–orbit coupling its Fermi surface is small, so a slight shift of its bands or slight doping could change these values greatly.", "r²SCAN": -173.0, "PBEsol": -108.0, "LAK": -184.0, "HSE06": -263.0, "r²SCAN with spin–orbit coupling": -123.0}, {"member": "Sc3PbC (Pm-3m)", "note": "In HSE06 the program warned of a possible lower state, with a gap or unpaired spins, though true metals can get that warning too. None was searched for.", "r²SCAN": -4.27, "PBEsol": -4.3, "LAK": -3.96, "HSE06": -4.17, "r²SCAN with spin–orbit coupling": -4.3}], "agreement": {"margin": 0.05, "all methods": {"on_each_member's_sign": {"agree": 6, "disagree": 0}, "on_each_pair's_order": {"agree": 12, "disagree": 3}}, "PBEsol against r²SCAN": {"on_each_member's_sign": {"agree": 6, "disagree": 0}, "on_each_pair's_order": {"agree": 12, "disagree": 3}, "mean_difference": 20.1, "mean_absolute_difference_as_percent_of_the_mean_size": 20.7, "mean_absolute_difference_in_changes_between_members_as_percent_of_their_mean_size": 32.3}, "LAK against r²SCAN": {"on_each_member's_sign": {"agree": 6, "disagree": 0}, "on_each_pair's_order": {"agree": 15, "disagree": 0}, "mean_difference": 7.28, "mean_absolute_difference_as_percent_of_the_mean_size": 11.2, "mean_absolute_difference_in_changes_between_members_as_percent_of_their_mean_size": 19.2}, "HSE06 against r²SCAN": {"on_each_member's_sign": {"agree": 6, "disagree": 0}, "on_each_pair's_order": {"agree": 15, "disagree": 0}, "mean_difference": -22.6, "mean_absolute_difference_as_percent_of_the_mean_size": 23.3, "mean_absolute_difference_in_changes_between_members_as_percent_of_their_mean_size": 38.2}, "r²SCAN with spin–orbit coupling against r²SCAN": {"on_each_member's_sign": {"agree": 5, "disagree": 0}, "on_each_pair's_order": {"agree": 7, "disagree": 2, "too_close_to_tell": 1}, "mean_difference": 7.79, "mean_absolute_difference_as_percent_of_the_mean_size": 12.6, "mean_absolute_difference_in_changes_between_members_as_percent_of_their_mean_size": 24.7}}}, {"quantity": "the mean weak-field Hall coefficient at 295 K, for equal relaxation times, in 1e-10 m³/C", "methods_and_checks": ["Plane-wave PAW DFT, on perfect crystals at zero pressure, some of which may really be disordered, or stable only at another pressure or temperature. The main method is r²SCAN. Every method takes the main one's 0 K lattice. The transport is semiclassical, and the scattering isn't calculated: all states are assumed to have equal times. The mean is a third of the Hall tensor's trace, and is negative for electrons. Our Hall coefficients missed their lab check, which was fixed beforehand for equal paths. In 15 nonmagnetic compounds at room temperature, two of them silicides and none an aluminide, the main method's differed from the measured ones by a median 59%, with one sign wrong, and 5 of 14 elements' signs were wrong too. For equal times the compounds' differed by 57%, with no sign wrong. With the phonons' own scattering they differed by 39%, with no sign wrong, in the 14 that gave a value. Most of the measurements are of films or were read off figures, and three doubtful ones were left out. Other studies of three of our worst misses, which we looked for only afterwards, differ from those used by up to tenfold and lie nearer to ours, so these figures may overstate our errors up to twofold."], "members": [{"member": "Sc3AlC (Pm-3m)", "note": "In r²SCAN, PBEsol and HSE06 its Fermi surface is small, so a slight shift of its bands or slight doping could change these values greatly.", "r²SCAN": -160.0, "PBEsol": -243.0, "LAK": -119.0, "HSE06": -127.0}, {"member": "Sc3GaC (Pm-3m)", "note": "In r²SCAN, PBEsol, LAK, HSE06 and r²SCAN with spin–orbit coupling its Fermi surface is small, so a slight shift of its bands or slight doping could change these values greatly.", "r²SCAN": -221.0, "PBEsol": -308.0, "LAK": -148.0, "HSE06": -169.0, "r²SCAN with spin–orbit coupling": -224.0}, {"member": "Sc3InC (Pm-3m)", "note": "In r²SCAN, PBEsol, LAK, HSE06 and r²SCAN with spin–orbit coupling its Fermi surface is small, so a slight shift of its bands or slight doping could change these values greatly.", "r²SCAN": -164.0, "PBEsol": -236.0, "LAK": -119.0, "HSE06": -131.0, "r²SCAN with spin–orbit coupling": -177.0}, {"member": "Sc3SnC (Pm-3m)", "note": "In HSE06 the program warned of a possible lower state, with a gap or unpaired spins, though true metals can get that warning too. None was searched for.", "r²SCAN": -4.13, "PBEsol": -4.36, "LAK": -3.84, "HSE06": -4.03, "r²SCAN with spin–orbit coupling": -4.12}, {"member": "Sc3TlC (Pm-3m)", "note": "In r²SCAN, PBEsol, LAK, HSE06 and r²SCAN with spin–orbit coupling its Fermi surface is small, so a slight shift of its bands or slight doping could change these values greatly.", "r²SCAN": -126.0, "PBEsol": -186.0, "LAK": -122.0, "HSE06": -127.0, "r²SCAN with spin–orbit coupling": -101.0}, {"member": "Sc3PbC (Pm-3m)", "note": "In HSE06 the program warned of a possible lower state, with a gap or unpaired spins, though true metals can get that warning too. None was searched for.", "r²SCAN": -4.39, "PBEsol": -4.5, "LAK": -4.21, "HSE06": -4.35, "r²SCAN with spin–orbit coupling": -4.3}], "agreement": {"margin": 0.05, "all methods": {"on_each_member's_sign": {"agree": 6, "disagree": 0}, "on_each_pair's_order": {"agree": 12, "disagree": 3}}, "PBEsol against r²SCAN": {"on_each_member's_sign": {"agree": 6, "disagree": 0}, "on_each_pair's_order": {"agree": 14, "disagree": 1}, "mean_difference": -50.4, "mean_absolute_difference_as_percent_of_the_mean_size": 44.5, "mean_absolute_difference_in_changes_between_members_as_percent_of_their_mean_size": 43.5}, "LAK against r²SCAN": {"on_each_member's_sign": {"agree": 6, "disagree": 0}, "on_each_pair's_order": {"agree": 12, "disagree": 2, "too_close_to_tell": 1}, "mean_difference": 27.2, "mean_absolute_difference_as_percent_of_the_mean_size": 24.1, "mean_absolute_difference_in_changes_between_members_as_percent_of_their_mean_size": 33.5}, "HSE06 against r²SCAN": {"on_each_member's_sign": {"agree": 6, "disagree": 0}, "on_each_pair's_order": {"agree": 14, "disagree": 0, "too_close_to_tell": 1}, "mean_difference": 19.5, "mean_absolute_difference_as_percent_of_the_mean_size": 17.5, "mean_absolute_difference_in_changes_between_members_as_percent_of_their_mean_size": 24.8}, "r²SCAN with spin–orbit coupling against r²SCAN": {"on_each_member's_sign": {"agree": 5, "disagree": 0}, "on_each_pair's_order": {"agree": 10, "disagree": 0}, "mean_difference": 1.82, "mean_absolute_difference_as_percent_of_the_mean_size": 7.9, "mean_absolute_difference_in_changes_between_members_as_percent_of_their_mean_size": 13.3}}}, {"quantity": "the mean weak-field Hall coefficient at 295 K, for the phonons' own scattering, in 1e-10 m³/C", "methods_and_checks": ["Plane-wave PAW DFT, on perfect crystals at zero pressure, some of which may really be disordered, or stable only at another pressure or temperature. The main method is r²SCAN. The linearised Boltzmann equation was solved at 295 K, at each functional's own 0 K lattice and without spin–orbit coupling, with harmonic phonons and their couplings from density-functional perturbation theory. It leaves out thermal expansion, anharmonicity, defects and all other scattering. The mean is a third of the Hall tensor's trace, and is negative for electrons. Our Hall coefficients missed their lab check, which was fixed beforehand for equal paths. In 15 nonmagnetic compounds at room temperature, two of them silicides and none an aluminide, the main method's differed from the measured ones by a median 59%, with one sign wrong, and 5 of 14 elements' signs were wrong too. For equal times the compounds' differed by 57%, with no sign wrong. With the phonons' own scattering they differed by 39%, with no sign wrong, in the 14 that gave a value. Most of the measurements are of films or were read off figures, and three doubtful ones were left out. Other studies of three of our worst misses, which we looked for only afterwards, differ from those used by up to tenfold and lie nearer to ours, so these figures may overstate our errors up to twofold."], "members": [{"member": "Sc3AlC (Pm-3m)", "note": "In r²SCAN, PBEsol and HSE06 its Fermi surface is small, so a slight shift of its bands or slight doping could change these values greatly.", "r²SCAN": -108.0}, {"member": "Sc3GaC (Pm-3m)", "note": "In r²SCAN, PBEsol, LAK, HSE06 and r²SCAN with spin–orbit coupling its Fermi surface is small, so a slight shift of its bands or slight doping could change these values greatly.", "r²SCAN": -107.0}, {"member": "Sc3InC (Pm-3m)", "note": "In r²SCAN, PBEsol, LAK, HSE06 and r²SCAN with spin–orbit coupling its Fermi surface is small, so a slight shift of its bands or slight doping could change these values greatly.", "r²SCAN": -69.6}, {"member": "Sc3SnC (Pm-3m)", "note": "In HSE06 the program warned of a possible lower state, with a gap or unpaired spins, though true metals can get that warning too. None was searched for.", "r²SCAN": -4.04}]}, {"quantity": "the transverse magnetoresistance at 295 K, in 10 T and for a path of 10 nm, in %", "methods_and_checks": ["Plane-wave PAW DFT, on perfect crystals at zero pressure, some of which may really be disordered, or stable only at another pressure or temperature. The main method is r²SCAN. Every method takes the main one's 0 K lattice. The transport is semiclassical, and the scattering isn't calculated: all states are assumed to have equal paths. It's a mean over three axes at right angles, and has no lab check."], "members": [{"member": "Sc3AlC (Pm-3m)", "note": "In r²SCAN, PBEsol and HSE06 its Fermi surface is small, so a slight shift of its bands or slight doping could change these values greatly.", "r²SCAN": 4.7, "PBEsol": 5.2, "LAK": 4.3, "HSE06": 4.4}, {"member": "Sc3GaC (Pm-3m)", "note": "In r²SCAN, PBEsol, LAK, HSE06 and r²SCAN with spin–orbit coupling its Fermi surface is small, so a slight shift of its bands or slight doping could change these values greatly.", "r²SCAN": 5.7, "PBEsol": 5.9, "LAK": 5.1, "HSE06": 5.4, "r²SCAN with spin–orbit coupling": 5.6}, {"member": "Sc3InC (Pm-3m)", "note": "In r²SCAN, PBEsol, LAK, HSE06 and r²SCAN with spin–orbit coupling its Fermi surface is small, so a slight shift of its bands or slight doping could change these values greatly.", "r²SCAN": 5.2, "PBEsol": 5.6, "LAK": 4.7, "HSE06": 5.0, "r²SCAN with spin–orbit coupling": 5.0}, {"member": "Sc3SnC (Pm-3m)", "note": "In HSE06 the program warned of a possible lower state, with a gap or unpaired spins, though true metals can get that warning too. None was searched for.", "r²SCAN": 0.27, "PBEsol": 0.25, "LAK": 0.2, "HSE06": 0.2, "r²SCAN with spin–orbit coupling": 0.24}, {"member": "Sc3TlC (Pm-3m)", "note": "In r²SCAN, PBEsol, LAK, HSE06 and r²SCAN with spin–orbit coupling its Fermi surface is small, so a slight shift of its bands or slight doping could change these values greatly.", "r²SCAN": 6.8, "PBEsol": 6.5, "LAK": 6.1, "HSE06": 6.8, "r²SCAN with spin–orbit coupling": 5.9}, {"member": "Sc3PbC (Pm-3m)", "note": "In HSE06 the program warned of a possible lower state, with a gap or unpaired spins, though true metals can get that warning too. None was searched for.", "r²SCAN": 0.26, "PBEsol": 0.24, "LAK": 0.33, "HSE06": 0.25, "r²SCAN with spin–orbit coupling": 0.17}], "agreement": {"margin": 0.01, "all methods": {"on_each_member's_sign": {"agree": 6, "disagree": 0}, "on_each_pair's_order": {"agree": 14, "disagree": 1}}, "PBEsol against r²SCAN": {"on_each_member's_sign": {"agree": 6, "disagree": 0}, "on_each_pair's_order": {"agree": 14, "disagree": 0, "too_close_to_tell": 1}, "mean_difference": 0.127, "mean_absolute_difference_as_percent_of_the_mean_size": 6.3, "mean_absolute_difference_in_changes_between_members_as_percent_of_their_mean_size": 11.1}, "LAK against r²SCAN": {"on_each_member's_sign": {"agree": 6, "disagree": 0}, "on_each_pair's_order": {"agree": 14, "disagree": 0, "too_close_to_tell": 1}, "mean_difference": -0.367, "mean_absolute_difference_as_percent_of_the_mean_size": 10.2, "mean_absolute_difference_in_changes_between_members_as_percent_of_their_mean_size": 11.2}, "HSE06 against r²SCAN": {"on_each_member's_sign": {"agree": 6, "disagree": 0}, "on_each_pair's_order": {"agree": 14, "disagree": 0, "too_close_to_tell": 1}, "mean_difference": -0.147, "mean_absolute_difference_as_percent_of_the_mean_size": 3.8, "mean_absolute_difference_in_changes_between_members_as_percent_of_their_mean_size": 5.1}, "r²SCAN with spin–orbit coupling against r²SCAN": {"on_each_member's_sign": {"agree": 5, "disagree": 0}, "on_each_pair's_order": {"agree": 9, "disagree": 0, "too_close_to_tell": 1}, "mean_difference": -0.264, "mean_absolute_difference_as_percent_of_the_mean_size": 7.2, "mean_absolute_difference_in_changes_between_members_as_percent_of_their_mean_size": 10.0}}}]}